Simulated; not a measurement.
{"formula": "Li5NbO5", "space_group": "C2/c", "property": "refractive index and optical absorption", "method": {"name": "r²SCAN by independent particles, moved to HSE06's gap, without excitons, local fields, phonons or spin–orbit coupling", "program": "dft", "known_error": "In our tests on 54 crystals with direct gaps over 1.2 eV, it missed the refractive index measured below the gap by 3% on average, while Abbe numbers were about a quarter too high, and absorption near the edge was often only half the measured."}, "notes": ["The onsets share the error of HSE06's gap. In our tests on 35 oxides of early transition metals to which it gave over 4 eV, HSE06's gap was always wider than the measured one, mostly an edge of absorption, by 1.0 eV on average.", "Coordinates of k are in the reciprocal axes of the conventional cell.", "The remaining notes are on the crystal's structure and ground state.", "In a wide-gap oxide of Ti, V, Nb, Ta, Mo or W, the gap in r²SCAN is typically 0 to 15% below the measured edge of absorption, by our tests."], "caution": "The crystal's structure or ground state is in some doubt; see the notes after the results.", "structure": {"cell": {"a": 5.66, "b": 9.209, "c": 8.948, "beta": 104.25}, "sites": [["Li", "4e", 0, 0.1694, 0.25], ["Li", "8f", 0.1243, 0.3253, 0.0598], ["Li", "8f", 0.1583, 0.1138, 0.5422], ["Nb", "4e", 0, 0.5872, 0.25], ["O", "4e", 0, 0.3852, 0.25], ["O", "8f", 0.1584, 0.3306, 0.6064], ["O", "8f", 0.1863, 0.1123, 0.0878]], "relaxed_in": "r²SCAN", "starting_structure": "a calculated one from the Alexandria database"}, "values": {"refractive_index_at_long_wavelengths": 1.81, "electronic_permittivity": 3.26, "refractive_index_at_589_nm": 1.84, "refractive_index_at_589_nm_by_polarisation": {"along b": 1.81, "along a": 1.85, "perpendicular to the ab plane": 1.86}, "birefringence_at_long_wavelengths": 0.042, "birefringence_at_589_nm": 0.048, "abbe_number": 37, "onset_of_direct_absorption_at_1_per_μm_eV": 5.76, "onset_above_band_gap_eV": 0.22, "onset_of_direct_absorption_at_10_per_μm_eV": 6.06, "direct_absorption_at_589_nm_per_μm": 0, "efficiency_of_an_ideal_solar_cell_0.5_μm_thick_by_direct_absorption_percent": 0.0}, "ground_state": {"method": "r²SCAN", "program": "dft", "energy_above_hull_meV_per_atom": 32, "magnetic_order": "none"}, "notes_on_the_results": {"notes": ["Every transition is moved up by 1.09 eV, which makes the least direct gap 5.62 eV, as in HSE06. The band gap in HSE06 is 5.54 eV, and without phonons nothing is absorbed between the two.", "The transition across r²SCAN's least direct gap, at a point near k = (0, 0, 0.08), is weak: its Kane energy 2|p|²/m is 0.19 eV, as a mean over polarisations. The first transition at that point whose mean Kane energy is 1 eV or more lies 1.16 eV higher.", "Some polarisation reaches 1 per μm at 5.65 eV, and at 5.82 eV all of them do, a spread of 0.17 eV. The first polarisation lies at 44° from c and the last along b, 90° apart.", "Up to 13 eV, the mean ε₂, smoothed, has peaks of 4.1 at 6.5 eV, 4.3 at 8.7 eV and 4.0 at 10.5 eV.", "The remaining notes are on the crystal's structure and ground state.", "Another structure of this formula, one from the Materials Project in space group C2/m, lies 22 meV per atom below the crystal."]}, "run_times": {"this_property": ["HSE06 single point with band energies (22 atoms, 24 k-points, bands at 5 k-points): 16 s on 16 vCPUs (AMD EPYC).", "r²SCAN single point with independent-particle optics, 2 runs (22 atoms, 75 k-points): 14 s (1 k-point for the optics, 47 empty bands) and 2.7 min (65 empty bands) on 4 vCPUs (AMD EPYC).", "Together these used 16 vCPU-minutes."]}}